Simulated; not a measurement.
{"formula": "CuInZrSe3", "space_group": "P2_1/m", "property": "Bader charges", "method": {"name": "r²SCAN, with Bader's analysis of the density", "program": "our DFT code", "known_error": "In our tests on over 100 crystals, our DFT code's and VASP's mean charges of an element differed by 0.01 e in the median, and by about 0.3 e at most, in perchlorates, where our DFT code's match a calculation with all the electrons."}, "notes": ["Sites are numbered by element in the order of the structure's list, and are given only where an element's atoms differ by 0.05 e or more.", "A Bader charge is not an oxidation state: in a salt it's usually smaller, and in an alloy it also counts how the atoms share the space.", "Our own script averages the atoms' charges, and gives any maximum of the density on a bond between two like atoms of a non-metal or metalloid to those atoms.", "The remaining notes are on the crystal's structure and ground state.", "r²SCAN puts Cu's and Ag's filled d levels too high, so such a compound's gap is typically 0.6 to 1.1 eV too narrow, and can close."], "values": {"mean_charges_e": {"Cu": 0.32, "In": 0.69, "Zr": 1.99, "Se": -1.0}, "charges_of_unlike_sites_e": {"Se1": -0.99, "Se2": -1.12, "Se3": -0.9}, "mean_basin_volumes_Å3": {"Cu": 13.4, "In": 28.9, "Zr": 13.5, "Se": 30.4}}, "structure": {"cell": {"a": 8.103, "b": 3.856, "c": 10.15, "beta": 111.98}, "sites": [["Cu", "2e", 0.0787, 0.25, 0.1014], ["In", "2e", 0.2747, 0.25, 0.8015], ["Zr", "2e", 0.6976, 0.25, 0.6673], ["Se", "2e", 0.0744, 0.25, 0.3389], ["Se", "2e", 0.5577, 0.25, 0.3715], ["Se", "2e", 0.7569, 0.25, 0.9402]], "relaxed_in": "r²SCAN", "starting_structure": "a calculated one from the Open Quantum Materials Database"}, "ground_state": {"method": "r²SCAN", "program": "our DFT code", "energy_above_hull_meV_per_atom": 66, "magnetic_order": "none"}, "run_times": {"this_property": ["Our DFT code, r²SCAN single point with Bader charges (12 atoms, 140 k-points): 56 s on 4 vCPUs (Intel Xeon)."]}}